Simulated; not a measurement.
{"formula": "KVO2(SeO4)·3H2O", "space_group": "P2_1", "property": "refractive index and optical absorption", "method": {"name": "r²SCAN by independent particles, moved to HSE06's gap, without excitons, local fields, phonons or spin–orbit coupling", "program": "dft", "known_error": "In our tests on 54 crystals with direct gaps over 1.2 eV, it missed the refractive index measured below the gap by 3% on average, while Abbe numbers were about a quarter too high, and absorption near the edge was often only half the measured."}, "notes": ["The onsets share the error of HSE06's gap. In our tests on 35 oxides of early transition metals to which it gave over 4 eV, HSE06's gap was always wider than the measured one, mostly an edge of absorption, by 1.0 eV on average.", "Coordinates of k are in the reciprocal axes of the conventional cell.", "The remaining notes are on the crystal's structure and ground state.", "In a chromate or an alkali metal's vanadate, the gap in r²SCAN can be too wide, as four were by 15 to 23% in our tests."], "values": {"refractive_index_at_long_wavelengths": 1.7, "electronic_permittivity": 2.88, "refractive_index_at_589_nm": 1.73, "refractive_index_at_589_nm_by_polarisation": {"at 4° from a": 1.67, "along b": 1.72, "nearly perpendicular to the ab plane": 1.79}, "birefringence_at_long_wavelengths": 0.117, "birefringence_at_589_nm": 0.127, "abbe_number": 34, "onset_of_direct_absorption_at_1_per_μm_eV": 4.97, "onset_above_band_gap_eV": 0.37, "onset_of_direct_absorption_at_10_per_μm_eV": 5.46, "direct_absorption_at_589_nm_per_μm": 0, "efficiency_of_an_ideal_solar_cell_0.5_μm_thick_by_direct_absorption_percent": 0.0}, "structure": {"cell": {"a": 6.36, "b": 9.784, "c": 6.654, "beta": 107.19}, "sites": [["K", "2a", 0.185, 0.0035, 0.1781], ["V", "2a", 0.1196, 0.3487, 0.3868], ["H", "2a", 0.0355, 0.1164, 0.6537], ["H", "2a", 0.1809, 0.6194, 0.2698], ["H", "2a", 0.2673, 0.5573, 0.6938], ["H", "2a", 0.3098, 0.4246, 0.8178], ["H", "2a", 0.3914, 0.6843, 0.0844], ["H", "2a", 0.4785, 0.206, 0.6853], ["Se", "2a", 0.42, 0.8535, 0.7329], ["O", "2a", 0.0451, 0.2967, 0.1462], ["O", "2a", 0.0574, 0.5613, 0.2831], ["O", "2a", 0.1687, 0.8765, 0.5642], ["O", "2a", 0.1893, 0.208, 0.5261], ["O", "2a", 0.2038, 0.4664, 0.6964], ["O", "2a", 0.374, 0.7159, 0.2167], ["O", "2a", 0.4255, 0.4084, 0.415], ["O", "2a", 0.4595, 0.692, 0.7906], ["O", "2a", 0.4589, 0.9501, 0.938]], "relaxed_in": "r²SCAN", "starting_structure": "a calculated one from the Materials Project"}, "ground_state": {"method": "r²SCAN", "program": "dft", "energy_above_hull_meV_per_atom": 2, "magnetic_order": "none"}, "notes_on_the_results": {"notes": ["Every transition is moved up by 1.36 eV, which makes the least direct gap 4.61 eV, as in HSE06. That is also its band gap, to within 0.02 eV.", "The transition across r²SCAN's least direct gap, at the zone-boundary point k = (0.5, 0, 0), is forbidden or nearly so: its Kane energy 2|p|²/m is under 0.01 eV. The first transition at that point whose mean Kane energy is 1 eV or more lies 1.14 eV higher.", "Direct absorption that is under 1 per μm, but can still matter in a thick piece, begins at the least direct gap of 4.61 eV.", "The polarisations' onsets lie close together: their spread, from where one reaches 1 per μm to where all do, is 0.08 eV.", "Up to 12 eV, the mean ε₂, smoothed, has 5 peaks, of which the lowest in energy and the most prominent are 3.4 at 5.7 eV, 2.1 at 6.5 eV, 2.5 at 8.3 eV and 3.1 at 9.6 eV."]}, "run_times": {"this_property": ["HSE06 single point with band energies (36 atoms, 12 k-points, bands at 7 k-points): 38 s on 16 vCPUs (AMD EPYC).", "r²SCAN single point with independent-particle optics, 2 runs (36 atoms, 48 k-points): 26 s (1 k-point for the optics, 63 empty bands) and 3.9 min (103 empty bands) on 16 vCPUs (AMD EPYC).", "Together these used 80 vCPU-minutes."]}}